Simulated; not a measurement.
{"formula": "Ti3NbN4", "space_group": "Pm-3m", "property": "dilute substitutional solute", "of": {"solute": "Cu"}, "method": {"name": "r²SCAN supercell, relaxed in a fixed cell and corrected for its strain", "program": "dft", "known_error": "In pure non-magnetic metals, plain r²SCAN missed 22 measured heats of solution by 0.13 eV on average and up to 0.5, 32 changes of volume by 0.6 Å³ and up to 3.8, with transition metals' the worst, and 18 bindings with a vacancy by 0.07 eV and up to 0.2, and all three heats at saturation were 0.3 to 0.7 eV too high; no compound was checked."}, "notes": ["One atom of Cu took the place of one of Nb or Ti or N in a supercell of 72 atoms that repeats every 9.6 Å, and the atoms were relaxed in the fixed cell. Each of four unlike sites was calculated.", "No site between the atoms was calculated. Each relaxation kept its starting symmetry, so a lower form with less would have been missed. Zero-point motion and the entropy of vibrations are left out.", "An element's sites are numbered in the order in which the structure lists them."], "values": {"replaces": "Nb", "heat_of_solution_from_its_element_eV": 1.2, "chemical_potential_of_the_replaced_atom_for_that_heat_from_its_element_eV": -1.65, "heat_of_solution_at_saturation_eV": 1.2, "change_of_volume_Å3_per_solute_atom": -1.9}, "structure": {"cell": {"a": 4.285}, "sites": [["Ti", "3c", 0, 0.5, 0.5], ["Nb", "1a", 0, 0, 0], ["N", "1b", 0.5, 0.5, 0.5], ["N", "3d", 0.5, 0, 0]], "relaxed_in": "r²SCAN", "starting_structure": "an ordered model of a disordered alloy, made by putting other elements into a structure from the Materials Project or the Crystallography Open Database and relaxing it with the learned potential PET-OMat"}, "ground_state": {"method": "r²SCAN", "program": "dft", "energy_above_hull_meV_per_atom": 61, "magnetic_order": "none"}, "notes_on_the_results": {"notes": ["Its heat of solution on Nb is 1.20 eV, counted from fcc Cu (space group Fm-3m). That is for the growth of the host that favours the solute most, with a chemical potential, counted from the element at 0 K, of −1.65 eV for Nb, in equilibrium with N₂ gas at 1000 K and 1 bar and solid TiN from the Materials Project. It would be 1.36 eV on Ti, 3.50 eV on N1 and 3.87 eV on N2, in the growth that favours each. So those differences aren't site preferences. In a growth in which the host is poorest in Nb, the Cu prefers the site of Nb to that of Ti by 0.16 eV. In a growth in which the host is poorest in Ti, the Cu prefers the site of Nb to that of Ti by 0.16 eV. In a growth in which the host is poorest in N, the Cu prefers the site of Nb to that of Ti by 0.16 eV. None of the compounds of Cu that were calculated would form first in that growth, so the heat at saturation is the same. The higher that is, the less dissolves. The host lies 61 meV per atom above its competing phases, which set the chemical potentials. Its own atoms' are on average that much higher, and one element's may be several times that, which would shift the heats.", "Relaxing moves the nearest atoms: 6 N by 0.03 Å outwards on average. By the cell's stress and the host's bulk modulus, each atom of Cu would shrink the crystal by 1.9 Å³, or 19% of a mean atom's volume. The Cu has next to no moment."]}, "run_times": {"this_property": ["Choice of a supercell: 3 s on 16 vCPUs (Intel Xeon).", "r²SCAN single point, 11 runs: from 18 s (8 atoms, 1,944 k-points) to 3.9 min (72 atoms, 6×6×6 k-mesh) on 16 vCPUs (AMD EPYC), summing to 14 min.", "r²SCAN relaxation in a fixed cell, 8 runs (72 atoms, 3×3×3 k-mesh): from 22 s (5 steps) to 42 s (6 steps) on 16 vCPUs (AMD EPYC), summing to 4.2 min.", "Together these used 4.8 vCPU-hours.", "Its runs, timed or not, include those on the perfect crystal, but not any shared ones behind its elements' energies and its competing phases."]}}